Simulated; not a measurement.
{"step": "HI* → H* + I*", "covered_by": "Me-amd*, 5 in the cell, or 3.1 a nm²", "abbreviations": {"Me-amd": "N,N'-dimethylacetamidinate, C4H9N2"}, "face": "Ru(0001)", "about": "Part of a network of reactions for the thermal atomic layer deposition of Ru on itself. The slab was cut from the crystal at rev-vdW-DF2's lattice (a = 2.711, c = 4.276 Å), and is 6.4 Å thick, with its lowest 50% of atoms held. In rev-vdW-DF2's tests of this slab with Cl, CO and an adatom, a finer k-mesh than the energies' moved an energy of adsorption by up to 0.01 eV (0.5%), a wider cell (where the site was the same) by 0.01 eV (0.6%), and more held layers by 0.07 eV (3.3%), where the percentages are of those energies' mean size.", "method": "Plane-wave PAW DFT in our DFT code. rev-vdW-DF2 made the structures and vibrations, from starts that learned potentials proposed, and r²SCAN+rVV10, optB88-vdW and RPBE are single points on those structures. optB88-vdW is close kin to rev-vdW-DF2, so their agreement shows little. RPBE has no dispersion, so it binds large fragments too weakly, to the slab and to each other. A star marks what is adsorbed. Energies are electronic, with no zero-point energy unless they say so. PET-MAD ran with D3 dispersion. The slab is Ru100, with its lowest 50 atoms held, in a cell of 1.59 nm² by 25 Å, with a dipole correction. Its k-mesh is 2×2 shifted for structures and 3×3 shifted for energies, which are extrapolated from a Gaussian smearing of 0.2 eV. Each energy had a search for lower electronic states. rev-vdW-DF2's also tested for a magnet, and the other methods have spin only where it found one. In a bond or a structure the slab's atoms are marked (s) and the layer's (l), and z is from the slab's highest atom under the layer alone. Atoms count as bonded within 1.22 times the sum of their covalent radii plus 0.1 Å, and hollows of different stacking aren't told apart. Wavenumbers are with the slab held still, so by the reduced mass the stretch of a bond to one of its atoms is too low, by up to about half where that atom is much the lighter. The layer is held still too, so the stretch of a heavy atom's bond to one of its light atoms can be several times too low. The layer's copies are spectators, and whatever the equation names is added to them. Every structure has that same count, which stay whole on the slab but are arranged anew, and its energy is taken against the layer alone, as its own search arranged it, which needn't be the lowest way. What is added can squeeze the spectators into the rest of a small cell, which can cost more than on a wide face at this coverage. Only a metal atom that is added, bare or in a complex, may bond to spectators, and not if one of its ligands is their like. Any other bond to one counts as another species, and so as another step. Whether such a layer would form, or last at a process's temperature, isn't tested here. Each reactant and product is at its lowest found, in a cell of its own with the whole layer.", "the_layer_alone_in_rev-vdW-DF2": {"copies_by_their_bonds": {"N to 1 Ru (×2)": 3, "N to 1 Ru; N to 2 Ru": 2}}, "search": "The learned potential PET-MAD began 18 scans and 40 guesses with the bonds half made, tried tops in 112 further arrangements of the spectators, and refined the lowest. DFT tried 3 of its lowest paths, and a lower one may exist. Moves between sites, of the spectators too, are taken to be faster than the step.", "known_errors": ["Against 15 barriers of small molecules on Ru, Rh, Ir and NiAl, derived from measurements (three are those of functionals that match molecular beams, one of them RPBE), the mean absolute error was 0.41 eV (46% of the mean size) in rev-vdW-DF2, 0.50 (55%) in r²SCAN+rVV10, 0.35 (39%) in optB88-vdW and 0.16 (18%) in RPBE. On average rev-vdW-DF2 put the 7 from the gas 0.56 eV (77%) too low, the 5 splittings on the surface 0.29 eV (31%) too low and the 3 recombinations 0.28 eV (22%) too high. In rev-vdW-DF2, 29 differences between them of over 0.2 eV (0.87 on average) were 58% off, and 86% had the right sign. So rev-vdW-DF2 missed our pass mark (0.2 eV and 25%, with differences under 50% off and 85% right in sign). RPBE met it. Trends between faces are barely tested. No measured case had a halogen, a precursor or a large ligand, or was on Mo or a silicide.", "That check is of clean faces. Among spectators only two values were checked, water's binding among O on Ru and CO's barrier to burning among O on Rh (with 0.44 of a layer, against the measured 0.5), and the mean absolute error was 0.18 eV (20% of the mean size) in rev-vdW-DF2, 0.33 (37%) in r²SCAN+rVV10, 0.18 (21%) in optB88-vdW and 0.27 (30%) in RPBE. These are too few for a pass.", "A lower arrangement may exist. A fragment that is no step's reactant has seldom had such a start.", "Of 161 random states and tops on covered faces, a search twice as long from another seed found one lower by over 0.1 eV for 29 (18%), by 1.12 eV at most, and only a higher one for 25. It found one for 1 of the 2 that had none.", "In 14 random cases with no spin in the narrower cells, VASP's r²SCAN+rVV10 gave the saddles' heights over their two ends within 0.008 eV of this program's on average (1.0% of their mean size), and 0.04 eV at worst."], "outcome": "The top is a saddle that was converged on DFT's forces, with a negative curvature along its mode. DFT relaxations from its two sides gave the structures before and after it. Those could stop at 0.05 eV/Å, so either may be a shelf and no true minimum. The saddle's mode hardly changes the reacting I–H distance, so it's mainly another motion, such as a turn, a slide or an approach to the slab.", "top_above_the_reactants_eV": {"covered": {"rev-vdW-DF2": 0.22, "r²SCAN+rVV10": 0.07, "optB88-vdW": 0.43, "RPBE": 1.31, "range": "1.24 eV, 244% of their mean size (0.36 eV without RPBE)"}}, "top_above_the_free_molecule_eV": {"covered": {"rev-vdW-DF2": -0.08, "r²SCAN+rVV10": -0.29, "optB88-vdW": 0.05, "RPBE": 1.49, "range": "1.78 eV, 373% of their mean size (0.34 eV without RPBE)", "signs": "differ"}}, "top_above_the_products_eV": {"covered": {"rev-vdW-DF2": 2.58, "r²SCAN+rVV10": 2.74, "optB88-vdW": 2.61, "RPBE": 2.9, "range": "0.32 eV, 12% of their mean size (0.16 eV without RPBE)"}}, "reaction_energy_eV": {"covered": {"rev-vdW-DF2": -2.36, "r²SCAN+rVV10": -2.67, "optB88-vdW": -2.19, "RPBE": -1.59, "range": "1.08 eV, 49% of their mean size (0.48 eV without RPBE)", "signs": "agree"}, "clean": {"rev-vdW-DF2": -2.42, "r²SCAN+rVV10": -2.64, "optB88-vdW": -2.32, "RPBE": -2.24}}, "rates": {"about": "By transition-state theory, at kT/h over the highest in free energy of the top and the two sides, with no tunnelling, diffusion or count of equivalent paths. Where two fragments meet, a constant is per site, and is to be multiplied by both coverages. The adsorbate's atoms vibrate harmonically on a rigid slab, with imaginary modes and those under 50 cm⁻¹ raised to that, which understates the entropy of what is loosely bound. They leave out the layer's own vibrations and the entropy of its arrangements.", "°C": [200, 300, 400], "forward": {"rev-vdW-DF2_zero_point_change_to_the_top_eV": -0.05, "rev-vdW-DF2_prefactor_over_the_top_at_300_°C_per_s": "1.0e+12", "log10_rate_constant_per_s": {"rev-vdW-DF2": [10.2, 10.5, 10.7], "r²SCAN+rVV10": [11.8, 11.8, 11.9], "optB88-vdW": [7.9, 8.7, 9.2], "RPBE": [-1.5, 0.9, 2.5], "range": [13.3, 10.9, 9.4], "range_without_RPBE": [3.9, 3.1, 2.7]}}, "backward": {"rev-vdW-DF2_zero_point_change_to_the_top_eV": -0.07, "rev-vdW-DF2_prefactor_over_the_top_at_300_°C_per_s": "2.5e+13", "log10_rate_constant_per_s": {"rev-vdW-DF2": [-13.5, -8.7, -5.4], "r²SCAN+rVV10": [-15.1, -10.1, -6.5], "optB88-vdW": [-13.8, -9.0, -5.6], "RPBE": [-16.9, -11.6, -7.8], "range": [3.4, 2.9, 2.4], "range_without_RPBE": [1.6, 1.4, 1.1]}}, "from_the_gas": {"about": "Of an ideal gas that is trapped at every collision, and then either leaves or takes this step, on 15 sites a nm². It assumes a free way to where the path begins, which may be a ready hole in the layer, so the real chance may be orders of magnitude lower.", "collisions_per_site_and_s_at_10_Pa": [7100.0, 6500.0, 6000.0], "log10_chance_per_collision_if_the_way_in_is_free": {"rev-vdW-DF2": [-1.7, -1.8, -1.8], "r²SCAN+rVV10": [-0.1, -0.3, -0.4], "optB88-vdW": [-3.1, -2.9, -2.8], "RPBE": [-18.4, -15.6, -13.5], "range": [18.3, 15.3, 13.1], "range_without_RPBE": [3.0, 2.6, 2.4]}}}, "in_rev-vdW-DF2": {"apart": {"HI*": "it lies clear of the slab", "H*": "H to 3 Ru", "I*": "I to 3 Ru"}, "along_the_path": {"before": {"eV_against_the_top_on_the_structures_mesh": -0.18, "parting_I1–H2_Å": 1.84, "bonded": "I to 3 Ru"}, "top": {"eV_against_the_top_on_the_structures_mesh": 0.0, "parting_I1–H2_Å": 1.77, "bonded": "I to 3 Ru"}, "after": {"eV_against_the_top_on_the_structures_mesh": -1.84, "parting_I1–H2_Å": 3.02, "bonded": "I to 3 Ru; H to 1 Ru"}}, "at_the_top": {"bonds_to_the_slab_Å": {"I1–Ru(s)": [2.65, 2.67, 3.17]}, "own_bonds_Å": {"I1–H2": 1.77}, "bader_charge_e": -0.02, "bader_charges_e": {"I1": 0.1, "H2": -0.12}, "work_function_eV": {"the_layer_alone": 2.63, "with_it": 2.43}, "wavenumbers_cm-1": "621i 58 90 118 363 1351", "to_the_nearest_spectators_Å": ["H2–H(l) 2.12", "I1–H(l) 2.88", "I1–C(l) 3.35"], "structure_Å": "I1 0.00 0.00 2.19; H2 -0.04 -1.75 2.47; Ru(s) -1.35 -0.10 -0.10; Ru(s) 1.41 -0.07 -0.08; Ru(s) 0.00 2.30 0.01; H(l) 0.27 -3.84 2.33; H(l) 2.28 -1.11 3.54; C(l) -1.65 2.88 2.62"}}, "notes": ["HI* is bound differently on the clean face (I to 1 Ru), so the two faces' values are of unlike states.", "Some of the clean face's values are from a cell of another width.", "The clean face's top is no saddle.", "In RPBE the reactant lies above the free molecule at this structure, so barriers and rates from that state mean little there."], "doubts": ["The barrier to getting through the layer from the gas has no estimate here, and may be what limits this step.", "Some of these results are doubtful; see the notes after them."], "notes_on_the_results": {"doubts": ["In rev-vdW-DF2 2 of 3 starts of HI* on the clean face didn't stay as they were. The lowest of those became H* + I*, 2.30 eV below the given state, which may be short-lived."]}, "run_times": ["a search for a fragment's layers with the learned potential PET-MAD (220 atoms): 5,787 s on 16 vCPUs (AMD EPYC).", "anneals by molecular dynamics, and relaxations with a learned potential, and not DFT (175 atoms): 136 s on one shared H100.", "relaxations with a learned potential, and not DFT (175 atoms): 3 s on one shared H100.", "rev-vdW-DF2 relaxation of a slab in our DFT code, 4 runs (175 atoms): 212 to 501 s each on 16 vCPUs (AMD EPYC).", "rev-vdW-DF2 single point on a slab in our DFT code, with a search for lower electronic states, 3 runs (175 to 177 atoms): 58 to 1,429 s each on 16 vCPUs (AMD EPYC, Intel Xeon).", "a search for a fragment's poses with the learned potential PET-MAD (102 atoms): 327 s on 16 vCPUs (Intel Xeon).", "a search for a step's saddles with the learned potential PET-MAD, 2 runs (102 to 177 atoms): 1,459 to 4,355 s each on 16 vCPUs (AMD EPYC).", "a search for a fragment's poses among spectators with the learned potential PET-MAD (177 atoms): 1,253 s on 16 vCPUs (AMD EPYC).", "rev-vdW-DF2 search for a saddle and its ends in our DFT code, with the learned potential PET-MAD choosing the steps (177 atoms): 2,542 s on 16 vCPUs (AMD EPYC).", "r²SCAN+rVV10 single point on a slab in our DFT code, with a search for lower electronic states, 2 runs (175 to 177 atoms): 311 to 934 s each on 16 vCPUs (AMD EPYC, Intel Xeon).", "optB88-vdW single point on a slab in our DFT code, with a search for lower electronic states, 2 runs (175 to 177 atoms): 117 to 223 s each on 16 vCPUs (AMD EPYC, Intel Xeon).", "RPBE single point on a slab in our DFT code, with a search for lower electronic states, 2 runs (175 to 177 atoms): 86 to 158 s each on 16 vCPUs (AMD EPYC, Intel Xeon).", "rev-vdW-DF2 force constants of an adsorbate by finite differences in our DFT code (177 atoms): 867 s on 16 vCPUs (Intel Xeon)."]}